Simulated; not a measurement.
{"formula": "CdFeSnO4", "space_group": "Imma", "property": "plasma frequency and Fermi velocity", "method": {"name": "r²SCAN+U (U = 2.5 eV on Fe)", "program": "The DFT code and BoltzTraP2 26.3.1", "known_error": "In our tests on 28 metals, its plasma frequencies missed the measured ones by 13% in the median and were mostly too high, most of all in the magnets Fe and FeSn, at 1.7 and 2.6 times the measured."}, "notes": ["BoltzTraP2 interpolated the bands from 1738 irreducible k-points. The sums over the Fermi surface are at 300 K, without spin–orbit coupling. The plasma frequency is Drude's, unscreened. All electrons are taken to have one mean free path λ, which isn't calculated. Correlations that make electrons heavier are left out.", "These figures depend on the U, and this method can leave a real Mott insulator metallic.", "These are the figures of the magnetic order that is given, and can change much with that order.", "The remaining notes are on the crystal's structure and ground state.", "r²SCAN+U can choose the wrong magnetic order, or give one to a crystal that really has none."], "caution": "Some of these results are doubtful; see the notes after them.", "structure": {"cell": {"a": 6.302, "b": 6.362, "c": 9.108}, "sites": [["Cd", "4e", 0, 0.25, 0.6403], ["Fe", "4c", 0.25, 0.25, 0.25], ["Sn", "4a", 0, 0, 0], ["O", "8h", 0, 0.0302, 0.2235], ["O", "8i", 0.2186, 0.25, 0.0034]], "relaxed_in": "r²SCAN+U (U = 2.5 eV on Fe)", "starting_structure": "a calculated one from the Alexandria database"}, "values": {"plasma_frequency_eV": 0.55, "rms_fermi_velocity_1e5_m_per_s": 1.99, "resistivity_times_mean_free_path_1e-16_ohm_m2": 596, "lowest_plasma_frequency_eV": 0.55, "highest_plasma_frequency_eV": 0.56, "resistivity_times_mean_free_path_along_best_axis_1e-16_ohm_m2": 499, "resistivity_times_mean_free_path_along_worst_axis_1e-16_ohm_m2": 738}, "ground_state": {"method": "r²SCAN+U", "program": "dft", "energy_above_hull_meV_per_atom": 1, "magnetic_order": "antiferromagnetic", "kind_of_order_is_decided_in_this_method": false}, "notes_on_the_results": {"notes": ["The plasma frequency is 0.56 eV along a, 0.55 along b and 0.55 along c, with a root mean square of 0.55. On their own k-mesh, these sums have 0.038 states per eV and atom at the Fermi level.", "The resistivity times λ is 499 × 10⁻¹⁶ Ω m² along a, 595 along b and 738 along c, with a harmonic mean of 596.", "In this method it has few carriers, whose number rests on a slight overlap of the bands, so these figures are only rough.", "The remaining notes are on the crystal's structure and ground state.", "The magnetic order is undecided, since the lowest states are too close to rank with confidence.", "The crystal comes out as a metal with its U, which suits insulators: a U favours moments, and an order of charges or orbitals that would open a gap can be missed."]}, "run_times": {"this_property": ["r²SCAN+U single point with band energies, 12 runs (28 atoms, 240 k-points, spin-polarised): from 59 s (bands at 50 k-points) to 4.4 min (bands at 320 k-points) on 16 vCPUs (Intel Xeon), summing to 31 min.", "BoltzTraP2, band interpolation and Boltzmann transport, 5 runs (28 atoms, 6 bands): from 5 s (264 irreducible k-points) to 24 s (1,738 irreducible k-points) on 4 vCPUs (AMD EPYC), summing to 51 s.", "Together these used 8.2 vCPU-hours."]}}